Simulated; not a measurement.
{"formula": "BaZrS3", "space_group": "Pnma", "property": "an insulator's gap by GW with its levels iterated, and r²SCAN's screening held", "method": {"name": "evGW₀, starting from the crystal as relaxed in r²SCAN+rVV10", "program": "VASP 6.6.1; our DFT code", "as_run": ["evGW₀, by VASP on top of our DFT code's G₀W₀, on the structure that r²SCAN+rVV10 relaxed in our DFT code, without spin–orbit coupling or phonons. The levels in G are iterated, while the orbitals and the screening stay r²SCAN's."], "by_quantity": ["band gap, least direct gap: evGW₀"], "in_general": "The quasiparticle levels are put back into the Green's function until they reproduce themselves, while the orbitals and the screening stay r²SCAN's. That suits s and p semiconductors, and fails where r²SCAN's bands are poor. Spin–orbit coupling and phonons are left out. On nine simple solids it missed measured gaps, with phonons' effect removed, by 0.1 eV on average and 0.4 at worst. Our DFT code calculates the first step and VASP the further cycles. Our own scripts extrapolate the first step in plane waves and k-points, add the cycles' change, and interpolate onto denser bands."}, "notes": ["evGW₀, by VASP on top of our DFT code's G₀W₀, on the structure that r²SCAN+rVV10 relaxed in our DFT code, without spin–orbit coupling or phonons. The levels in G are iterated, while the orbitals and the screening stay r²SCAN's."], "values": {"band_gap_by_evGW₀_in_eV": 2.2, "least_direct_gap_by_evGW₀_in_eV": 2.2}, "structure": {"cell": {"a": 7.098, "b": 9.993, "c": 7.011}, "sites": [["Ba", "4c", 0.0467, 0.25, 0.4902], ["Zr", "4a", 0, 0, 0], ["S", "4c", 0.4951, 0.25, 0.5633], ["S", "8d", 0.2105, 0.533, 0.7105]], "relaxed_in": "r²SCAN+rVV10", "starting_structure": "a calculated one from the Materials Project"}, "notes_on_the_results": {"notes": ["Band gap by evGW₀: 2.20 eV, direct, at Γ. Other k-points, in another valley or along a flat band, lie so near an edge in energy that whether the gap is direct is too close to tell. Taken at face value, the valence band is 0.02 eV lower at the zone-boundary point k = (0.5, 0, 0.5) than at Γ. Here k is in the reciprocal axes of the conventional cell.", "Between the two edge states r²SCAN gives a gap of 1.34 eV, one step of GW from it gives 2.07 and evGW₀ gives 2.20.", "One step keeps only the share Z of the correction, 0.75 at the top and 0.76 at the bottom, and iterating the levels restores part of the rest.", "Convergence: the first step is our DFT code's, extrapolated in its k-mesh and basis, with a remainder that is fitted to higher cutoffs in small cells. What the cycles add to it is VASP's, on 4 k-points with the screening cut off at 100 eV. The numerical error is about ±0.08 eV, its largest part from the first step's extrapolations."], "on_the_method": {"caveats": ["The numerical error is about ±0.08 eV, its largest part from the first step's extrapolations."], "uncertainty_of_the_calculation": {"band gap": "0.08 eV"}}}, "run_times": {"this_calculation": ["Our DFT code, G₀W₀@r²SCAN quasiparticle energies with their ground state, 3 runs (20 atoms): from 42 s (2 k-points, 1,209 bands, 100 eV screening cutoff) to 96 s (4 k-points, 1,209 bands, 100 eV screening cutoff) on 4 vCPUs (Intel Xeon), summing to 3.4 min.", "Our DFT code, G₀W₀@r²SCAN quasiparticle energies with their ground state, 2 runs (20 atoms): 35 s (2 k-points, 2,473 bands, 165 eV screening cutoff) and 71 s (16 k-points, 1,209 bands, 100 eV screening cutoff) on 16 vCPUs (AMD EPYC).", "Our DFT code, G₀W₀@r²SCAN quasiparticle energies with their ground state, 2 runs (20 atoms): 57 s (32 k-points, 1,209 bands, 100 eV screening cutoff) and 90 s (2 k-points, 4,814 bands, 260 eV screening cutoff) on 60 vCPUs (AMD EPYC).", "Our DFT code, r²SCAN+rVV10 single point with band energies, 2 runs (20 atoms, 24 k-points): 16 s (bands at 1 k-point) and 18 s (bands at 6 k-points) on 4 vCPUs (Intel Xeon)."]}}